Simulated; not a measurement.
{"formula": "Ag6SiO4(SeO4)", "space_group": "I4_1/amd", "property": "point defect", "of": {"defect": "Ag vacancy", "site": ["Ag", "8e", 0, 0.25, 0.111]}, "method": {"name": "r²SCAN supercell at one k-point, searched from several starting structures in PBEsol, corrected for its size, and set against HSE06's band edges", "program": "VASP 6.6.1, with our DFT code for the band edges and the permittivity, and pydefect 0.10.1 for the correction", "known_error": "This sort of defect wasn't checked systematically, but donors' levels deeper than 0.1 eV were 0.4 eV from measured ones on average, and anion vacancies' 0.6 eV; formation energies were 0.5 eV off for Schottky and Frenkel pairs, nearly all in halides, and a like calculation of neutral oxygen vacancies was 0.8 eV off; those tests had no host whose gap r²SCAN closes."}, "notes": ["Charges from +1 to −1 were calculated, in a supercell of 64 atoms whose images lie 9.9 Å apart. There, at one mean-value k-point, away from Γ, VASP relaxed 14 defect structures with PBEsol, and then, with r²SCAN, the best at each charge that the defect held. A relaxation stops, often at its first step in the second functional, once it is predicted to gain under 4 meV more in the first or 8 meV in the second, and that gain is counted. One that runs out of steps may have up to 50 meV left. The size correction (after Kumagai and Oba) uses a static permittivity of 8.2 to 9.0 by axis, from our DFT code's perturbation theory with r²SCAN. That functional gives this crystal next to no gap, so the permittivity is a rough one, from a coarse k-mesh that avoids the points of high symmetry. Of two sites it is on the one that is lowest at a charge of −1, by 0.29 eV in PBEsol. Its other charges were started only there, and on another site its levels may differ.", "The remaining notes are on the crystal's structure and ground state.", "r²SCAN puts Cu's and Ag's filled d levels too high, so such a compound's gap is typically 0.8 to 1.5 eV too narrow, and can close."], "caution": "Some of these results are doubtful; see the notes after them.", "values": {"host_band_gap_eV": 0.81, "stable_charges": [0, -1], "transition_levels": [{"charges": "0/-1", "above_valence_band_eV": 0.07, "below_conduction_band_eV": 0.75, "kind": "probably a shallow acceptor"}], "formation_energy_with_fermi_level_at_valence_band_top_eV": {"0": 1.38, "-1": 1.44}, "formation_energy_with_fermi_level_in_mid_gap_eV": 1.04, "growth_for_these_energies": {"chemical_potentials_from_elements_at_0_K_eV": {"Ag": -0.01}, "in_equilibrium_with": ["solid Ag₃O from the Materials Project", "solid SiO₂ from the Materials Project", "solid Ag₂SeO₃ from the Materials Project"]}, "unpaired_electrons": {"0": 1, "-1": 0}}, "structure": {"origin_choice": 2, "cell": {"a": 7.024, "c": 18.122}, "sites": [["Ag", "8e", 0, 0.25, 0.111], ["Ag", "16f", 0.2022, 0, 0], ["Si", "4a", 0, 0.75, 0.125], ["Se", "4b", 0, 0.25, 0.375], ["O", "16h", 0, 0.057, 0.4268], ["O", "16h", 0, 0.0577, 0.8231]], "relaxed_in": "r²SCAN", "starting_structure": "a guess, made by putting other elements into another crystal's structure, and relaxing or resizing it with learned potentials"}, "ground_state": {"method": "r²SCAN", "program": "our DFT code", "energy_above_hull_meV_per_atom": 0, "magnetic_order": "none"}, "notes_on_the_results": {"notes": ["Aligned by the mean electrostatic potential, HSE06's valence-band top lies 0.68 eV below r²SCAN's, and its conduction-band bottom 0.12 eV above r²SCAN's, whose gap is 0.01 eV with the supercell's settings. Since its bands meet or nearly do, r²SCAN's edges needn't be the same states as HSE06's, so whatever rests on them is rough. Unless it is said below, a deep level stays put while those edges move, so its depth changes by that edge's shift.", "At a charge of 0 the hole has a wide orbital made of the band's own states, so that hole's energy is counted from the valence-band top, and moves with it from r²SCAN to HSE06.", "At a charge of −1, its 4 nearest O (at first 2.47 Å away) move about 0.15 Å outwards. At a charge of 0, with one unpaired electron, its 4 nearest O (at first 2.47 Å away) move about 0.15 Å outwards.", "By these energies the crystal can't form from O₂ at 1000 K and 1 bar (−1.10 eV for O), so the growth that needs the least of that gas is taken, whether or not it is the best.", "With the Fermi level at the valence-band top, the formation energy is 3.74 eV at a charge of +1. By these runs that charge is never stable, and in a larger cell the defect may not keep it.", "The level (0/−1) is probably shallow, since nearly all of its depth is the correction for the cell's size."]}, "run_times": {"this_property": ["Our DFT code, r²SCAN single point (32 atoms, 32 k-points): 19 s on 4 vCPUs (AMD EPYC).", "Our DFT code, HSE06 single point, 2 runs (32 atoms, 32 k-points): 2.8 to 3.0 min each on 16 vCPUs (AMD EPYC).", "Our DFT code, HSE06 single point with band energies (32 atoms, 32 k-points, bands at 3 k-points): 2.7 min on 32 vCPUs (AMD EPYC).", "Our DFT code, r²SCAN single point with band energies (32 atoms, 75 k-points, bands at 4 k-points): 11 s on 16 vCPUs (AMD EPYC).", "Our DFT code, r²SCAN DFPT permittivity and Born charges with their ground state (32 atoms, 3×3×3 k-mesh): 12 min on 16 vCPUs (AMD EPYC).", "Our DFT code, r²SCAN DFPT Γ-point phonons with their ground state (32 atoms, 3×3×3 k-mesh): 43 min on 16 vCPUs (AMD EPYC).", "pydefect, finite-size charge corrections, 14 runs: 2 to 3 s each on 4 vCPUs (AMD EPYC), summing to 29 s.", "Its runs, timed or not, include those on the perfect crystal, and any on an element, but not those behind its hull of competing phases."]}}